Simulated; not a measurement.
{"step": "MoP(PF3)2* → Mo(PF3)2* + P*", "face": "β-Mo₂N(001)", "about": "Part of a network of reactions for the thermal atomic layer deposition of Mo2N on itself. The slab was cut from the crystal at rev-vdW-DF2's lattice (a = 4.244, c = 7.987 Å), and is 10.3 Å thick, with its lowest 67% of atoms held and Mo and N outermost. In rev-vdW-DF2 it had the lowest surface energy of 12 endings with the film's own formula, of 8 low-index faces that aren't polar, each in its smallest cell. In rev-vdW-DF2's tests of this slab with Cl, CO and an adatom, a finer k-mesh than the energies' moved an energy of adsorption by up to 0.03 eV (1.3%), a wider cell (where the site was the same) by 0.01 eV (0.4%), and more held layers by 0.01 eV (0.6%), where the percentages are of those energies' mean size. In rev-vdW-DF2 3.5% of the bulk crystal's phonon modes are imaginary, down to 125i cm⁻¹, so it may distort, though this slab didn't. By that functional's static energies this ending would take up more N wherever the film is stable, so a lone fragment here binds to a face that would probably be partly covered. Vibrations are taken on a rigid slab, so by the reduced mass the stretch of a bond to one of its N, other than H's, can be a quarter or more too low. The film is taken to be this form of the crystal, though it may grow in another, or be amorphous.", "method": "Plane-wave PAW DFT in our DFT code. rev-vdW-DF2 made the structures and vibrations, from starts that learned potentials proposed, and r²SCAN+rVV10, optB88-vdW and RPBE are single points on those structures. optB88-vdW is close kin to rev-vdW-DF2, so their agreement shows little, and RPBE has no dispersion, so it binds large fragments too weakly. A star marks what is adsorbed. Each fragment is alone in its cell on a clean face, where a film that grows is crowded and rough. Energies are electronic, with no zero-point energy unless they say so. The slab is Mo108N54, with its lowest 108 atoms held, in a cell of 1.62 nm² by 27.5 Å, with a dipole correction. Its k-mesh is 2×2 shifted for structures and 2×2 shifted for energies, which are extrapolated from a Gaussian smearing of 0.2 eV. Each energy had a search for lower electronic states. rev-vdW-DF2's also tested for a magnet, and the other methods have spin only where it found one. Wavenumbers are with the slab held still, so by the reduced mass the stretch of a bond to one of its atoms is too low, by up to about half where that atom is much the lighter. Reactants and products are each at their lowest found, and apart, from runs that aren't among those timed here. Atoms count as bonded within 1.22 times the sum of their covalent radii plus 0.1 Å, and hollows of different stacking aren't told apart.", "search": "The learned potential PET-MAD began 18 scans and 40 guesses with the bonds half made, and refined the lowest, which it also tried at 24 other places. Another learned potential climbed from 32 copies of the lowest tops. DFT tried 4 of the lowest paths, and a lower one may exist. Moves between sites and conformers are taken to be faster than the step. One calculator jumped between all these structures, which is the likely cause of any warning on its trajectory's energy.", "known_errors": ["Against 15 barriers of small molecules on Ru, Rh, Ir and NiAl, derived from measurements (three are those of functionals that match molecular beams, one of them RPBE), the mean absolute error was 0.41 eV (46% of the mean size) in rev-vdW-DF2, 0.50 (55%) in r²SCAN+rVV10, 0.35 (39%) in optB88-vdW and 0.16 (18%) in RPBE. On average rev-vdW-DF2 put the 7 from the gas 0.56 eV (77%) too low, the 5 splittings on the surface 0.29 eV (31%) too low and the 3 recombinations 0.28 eV (22%) too high. In rev-vdW-DF2, 29 differences between them of over 0.2 eV (0.87 on average) were 58% off, and 86% had the right sign. So rev-vdW-DF2 missed our pass mark (0.2 eV and 25%, with differences under 50% off and 85% right in sign). RPBE met it. Trends between faces are barely tested. No measured case had a halogen, a precursor or a large ligand, or was on Mo or a silicide.", "In all 26 whole reactions that were checked against tabulated enthalpies (of metal halides, carbonyls and RuO₄), all four methods put the way from the gaseous precursor to the film too far uphill, by a mean 1.6 to 1.9 eV a molecule (47% to 57% of the mean size). Their spread doesn't show this error, and how it's shared among the steps is unknown.", "A random 162 steps were searched again on PET-MAD alone, about three times as hard and from another seed. In rev-vdW-DF2 its top was over 0.1 eV lower (about 14% of a typical barrier) in 24, and that much higher in 11. Only 10 of the lower ones were converged saddles that lead to the products, and those were at most 0.5 eV lower.", "As a test of the program alone, VASP made r²SCAN+rVV10 single points on the same structures for 1099 steps of smaller fragments without spin. Its barriers differed from our DFT code's by a mean 0.004 eV (0.6% of their mean size), and by at most 0.03."], "outcome": "The top is a saddle that was converged on DFT's forces, with a negative curvature along its mode. DFT relaxations from its two sides gave the structures before and after it. Those could stop at 0.05 eV/Å, so either may be a shelf and no true minimum.", "top_above_the_reactants_eV": {"rev-vdW-DF2": 0.11, "r²SCAN+rVV10": 0.03, "optB88-vdW": 0.07, "RPBE": 0.25, "range": "0.22 eV, 191% of their mean size (0.08 eV without RPBE)"}, "reaction_energy_eV": {"rev-vdW-DF2": -0.29, "r²SCAN+rVV10": -0.36, "optB88-vdW": -0.33, "RPBE": 0.17, "range": "0.53 eV, 184% of their mean size (0.07 eV without RPBE)", "signs": "differ, but only by RPBE's"}, "rates": {"about": "By transition-state theory, at kT/h over the highest in free energy of the top and the two sides, with no tunnelling, diffusion or count of equivalent paths. Where two fragments meet, a constant is per site, and is to be multiplied by both coverages. The adsorbate's atoms vibrate harmonically on a rigid slab, with imaginary modes and those under 50 cm⁻¹ raised to that, which understates the entropy of what is loosely bound.", "°C": [200, 300, 400], "forward": {"rev-vdW-DF2_zero_point_change_to_the_top_eV": -0.02, "rev-vdW-DF2_prefactor_over_the_top_at_300_°C_per_s": "4.7e+12", "log10_rate_constant_per_s": {"rev-vdW-DF2": [11.6, 11.8, 12.0], "r²SCAN+rVV10": [12.5, 12.6, 12.6], "optB88-vdW": [12.1, 12.2, 12.3], "RPBE": [10.2, 10.6, 11.0], "range": [2.3, 2.0, 1.6], "range_without_RPBE": [0.9, 0.8, 0.6]}}, "backward": {"rev-vdW-DF2_zero_point_change_to_the_top_eV": 0.0, "rev-vdW-DF2_prefactor_over_the_top_at_300_°C_per_s": "2.1e+13", "log10_rate_constant_per_s": {"rev-vdW-DF2": [9.0, 9.8, 10.3], "r²SCAN+rVV10": [9.1, 9.9, 10.4], "optB88-vdW": [9.0, 9.8, 10.3], "RPBE": [12.4, 12.6, 12.7], "range": [3.4, 2.8, 2.4], "range_without_RPBE": [0.1, 0.1, 0.1]}}}, "in_rev-vdW-DF2": {"apart": {"MoP(PF3)2*": "Mo to 3 Mo and 1 N; F to 1 Mo (×2); P to 4 Mo", "Mo(PF3)2*": "Mo to 3 Mo and 1 N; F to 1 Mo (×4)", "P*": "P to 4 Mo"}, "along_the_path": {"before": {"eV_against_the_top_on_the_structures_mesh": -0.12, "parting_Mo1–P10_Å": 2.52, "bonded": "Mo to 4 Mo and 1 N; F to 1 Mo; P to 4 Mo"}, "top": {"eV_against_the_top_on_the_structures_mesh": 0.0, "parting_Mo1–P10_Å": 2.79, "bonded": "Mo to 4 Mo and 1 N; F to 1 Mo (×2); P to 4 Mo"}, "after": {"eV_against_the_top_on_the_structures_mesh": -0.15, "parting_Mo1–P10_Å": 3.67, "bonded": "Mo to 3 Mo and 1 N; F to 1 Mo (×4); P to 1 Mo; P to 4 Mo"}}, "at_the_top": {"bonds_to_the_slab_Å": {"Mo1–N(s)": [2.1], "Mo1–Mo(s)": [2.53, 2.79, 3.24, 3.27], "F2–Mo(s)": [2.32], "F4–Mo(s)": [2.49], "P10–Mo(s)": [2.47, 2.49, 2.61, 2.83]}, "own_bonds_Å": {"Mo1–P3": 2.26, "F2–P3": 1.71, "P3–F4": 1.68, "P3–F5": 1.59, "Mo1–P7": 2.33, "F6–P7": 1.6, "P7–F8": 1.6, "P7–F9": 1.62, "Mo1–P10": 2.79}, "bader_charge_e": -1.21, "bader_charges_e": {"Mo1": 0.55, "F2": -0.8, "P3": 1.82, "F4": -0.8, "F5": -0.79, "F6": -0.79, "P7": 2.02, "F8": -0.81, "F9": -0.83, "P10": -0.79}, "work_function_eV": {"clean": 4.16, "with_it": 4.86}, "d_band_centre_of_the_bonded_atoms_when_clean_eV": -0.31, "largest_move_of_a_slab_atom_Å": 0.34, "wavenumbers_cm-1": "21 30 33 44 69 83 104 129 153 158 174 193 203 218 248 269 283 294 333 337 346 365 475 482 500 568 688 749 763 793", "structure_Å": "Mo1 0.00 0.00 1.65; F2 -1.48 -3.15 1.97; P3 -1.51 -1.50 2.41; F4 -3.15 -1.49 2.08; F5 -1.79 -1.86 3.94; F6 -0.80 1.89 4.40; P7 -1.08 1.69 2.84; F8 -2.68 1.67 2.97; F9 -1.00 3.27 2.49; P10 2.26 -1.60 1.30; Mo(s) 0.52 -1.75 -0.46; Mo(s) 0.49 2.50 -0.35; N(s) 0.52 0.41 -0.34; Mo(s) -1.73 0.37 -0.16; Mo(s) 2.68 0.34 -0.20; Mo(s) -1.69 -3.80 -0.25; Mo(s) -3.79 -1.71 -0.32; Mo(s) 4.61 -1.72 -0.26; Mo(s) 2.58 -3.70 -0.22"}}, "notes": ["Whatever has over nine atoms other than H is in a wider cell than the rest. Each energy is taken against its own cell's clean slab."], "doubts": ["Some of these results are doubtful; see the notes after them."], "notes_on_the_results": {"doubts": ["On a rigid slab the saddle has no imaginary mode, so its lowest one is left out of the rates."]}, "run_times": ["a search for a fragment's poses with the learned potential PET-MAD (172 atoms): 2,904 s on 16 vCPUs (Intel Xeon).", "a search for a step's saddles with the learned potential PET-MAD (172 atoms): 1,883 s on 16 vCPUs (AMD EPYC).", "rev-vdW-DF2 search for a saddle and its ends in our DFT code, with the learned potential PET-MAD choosing the steps, 2 runs (172 atoms): 3,138 to 3,484 s each on 16 vCPUs (AMD EPYC, Intel Xeon).", "rev-vdW-DF2 relaxation of a slab in our DFT code (162 atoms): 446 s on 16 vCPUs (Intel Xeon).", "rev-vdW-DF2 single point on a slab in our DFT code, with a search for lower electronic states, 3 runs (162 to 172 atoms): 73 to 807 s each on 16 vCPUs (AMD EPYC, Intel Xeon).", "r²SCAN+rVV10 single point on a slab in our DFT code, with a search for lower electronic states, 2 runs (162 to 172 atoms): 229 to 1,006 s each on 16 vCPUs (AMD EPYC, Intel Xeon).", "optB88-vdW single point on a slab in our DFT code, with a search for lower electronic states, 2 runs (162 to 172 atoms): 88 to 192 s each on 16 vCPUs (Intel Xeon).", "RPBE single point on a slab in our DFT code, with a search for lower electronic states, 2 runs (162 to 172 atoms): 68 to 93 s each on 16 vCPUs (AMD EPYC).", "searches for saddles and their ends with a learned potential, and not DFT (172 atoms): 36 s on one shared H100.", "rev-vdW-DF2 force constants of an adsorbate by finite differences in our DFT code, 2 runs (172 atoms): 1,371 to 2,647 s each on 16 vCPUs (AMD EPYC, Intel Xeon)."]}